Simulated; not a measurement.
{"formula": "RhV3O9", "space_group": "C2/c", "property": "effective masses", "method": {"name": "r²SCAN without spin–orbit coupling or phonons, as the bare bands' conductivity masses, averaged over each edge's carriers at 300 K", "program": "The DFT code and BoltzTraP2 26.3.1"}, "notes": ["A carrier's mass is the harmonic mean over directions.", "The distance to the next band is the least at one k-point, among the states within 0.1 eV of the edge.", "Coordinates of k are in the reciprocal axes of the conventional cell."], "caution": "Some of these results are doubtful; see the notes after them.", "values": {"electron_mass_mₑ": 1.3, "electron_masses_by_direction_mₑ": {"at 5° from [10−1]": 0.85, "along b": 1.4, "at 18° from [101]": 2.1}, "electron_density_of_states_mass_mₑ": 1.3, "effective_density_of_conduction_states_at_300_K_per_cm3": 3.7e+19, "conduction_bottom_at": "Γ", "distance_to_the_next_conduction_band_eV": 0.36, "hole_mass_mₑ": 3.1, "hole_masses_by_direction_mₑ": {"at 6° from the normal to the bc plane": 1.4, "along b": 5.2, "at 6° from c": 16}, "hole_density_of_states_mass_mₑ": 6.1, "effective_density_of_valence_states_at_300_K_per_cm3": 3.8e+20, "valence_top_at": "zone-boundary point k = (0.5, 0.5, −0.5)", "distance_to_the_next_valence_band_eV": 0.06}, "structure": {"cell": {"a": 13.935, "b": 6.967, "c": 9.969, "beta": 125.88}, "sites": [["Rh", "4c", 0.25, 0.25, 0], ["V", "4e", 0, 0.4777, 0.25], ["V", "8f", 0.1231, 0.101, 0.1824], ["O", "4a", 0, 0, 0], ["O", "8f", 0.075, 0.3292, 0.1974], ["O", "8f", 0.1002, 0.3889, 0.9119], ["O", "8f", 0.1611, 0.0361, 0.8431], ["O", "8f", 0.2353, 0.1239, 0.1666]], "relaxed_in": "r²SCAN", "starting_structure": "a calculated one from the Alexandria database"}, "ground_state": {"method": "r²SCAN", "program": "dft", "energy_above_hull_meV_per_atom": 3, "magnetic_order": "none"}, "notes_on_the_results": {"notes": ["The gap of these bands, 0.97 eV, is well under HSE06's with spin–orbit coupling, 2.19, but HSE06 can overstate the gaps of such compounds, so either may be the nearer.", "The remaining notes are on the crystal's structure and ground state.", "In our tests on compounds of Rh, Ir, Pd, Pt or Au with oxygen or a halogen, so narrow a gap in r²SCAN was typically 45 to 65% narrower than HSE06's, which may itself be too wide."], "on_the_method": {"known_error": "We have no test on bands as narrow as its holes', whose masses depend strongly on the functional, and whose real carriers often hop as small polarons."}}, "run_times": {"this_property": ["r²SCAN single point with band energies, 5 runs (26 atoms, 60 k-points): from 11 s (bands at 44 k-points) to 51 s (bands at 287 k-points) on 16 vCPUs (AMD EPYC), summing to 3.1 min.", "BoltzTraP2, band interpolation and Boltzmann transport (26 atoms, 8 bands, 554 irreducible k-points): 6 s on 4 vCPUs (AMD EPYC).", "Together these used 49 vCPU-minutes."]}}